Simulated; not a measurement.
{"material": "HfO2 with Al on 12.5% of the cation sites and compensating vacancies on 3.12% of the O sites, stress-free", "series": ["Fluorite oxides with 4 Al on cation sites and 2 anion vacancies, in a cell of 32 formula units, stress-free: the host changes", "HfO2 with 2n Al on cation sites and n anion vacancies, in a cell of 32 formula units, stress-free: the number n changes", "HfO2 with 4 X on cation sites and 2 anion vacancies, in a cell of 32 formula units, stress-free: the element X changes", "HfO2 with 4 Al on cation sites and 2 anion vacancies, in a cell of 32 formula units, stress-free: the dopants' arrangement changes"], "method": "Plane-wave PAW DFT in our DFT code, with static nuclei, in a neutral periodic cell of 32 formula units, Hf28Al4O62. Structures were searched with the learned potential PET-MAD, which also proposed the steps, and relaxed on r²SCAN+rVV10's forces at the k-point (¼, ¼, ¼). Values in r²SCAN, PBEsol and LDA are each relaxed again in that functional, on its own lattice, and HSE06's are single points on the r²SCAN+rVV10 structures. Energies, gaps and charges are taken on four k-points that include Γ, after a search for lower electronic states, which also tries spin in the main method, and in the others if the gap is narrow. A gap is between the last filled and the first empty level there, a defect's included. The smooth cutoff is centred at 570 eV, or 510 eV in HSE06. The cell's edges are free and its angles held, but for the monoclinic phase's own. The polar phase's long axis is a, its polar and spacer layers alternate along b, and its polar axis is c. Space groups are those of the pure oxides. Each phase was tested for a plateau by relaxing its atoms further, towards 0.001 eV/Å, and then its cell if they moved, and any fall of over 0.5 meV per formula unit was kept. The cations are in one fixed quasi-random arrangement. Coordinations are Hoppe's effective ones, with their weighted bond lengths. PET-MAD tried each compensating vacancy or guest anion on each site in turn, separately in each stress-free phase. With several such vacancies that reaches only a few of their arrangements, so a phase's lowest one may lie several to tens of meV per formula unit under the one that is given. The search for the tetragonal phase leans against forms in which Hf and Zr lose their eighth bond, and of two searches for a sevenfold phase, one that keeps it whole is preferred to one that half collapses. Two cells' levels are lined up by the mean electrostatic potential at their O atoms. There is no vibrational, surface or interface energy.", "known_errors": ["The checks against measurements give mean differences, for r²SCAN+rVV10 unless another method is named. Our marks were set beforehand. A value's is in brackets, and changes between compositions or stresses have to be within 50% of their size, with 80% going the right way.", "The polar phase's lattice constants, against measured ones of HfO2 with Ce, Y or Zr and of ZrO2: 0.6% off on 16 values (mark 1%). This met our marks.", "The HSE06 gap, against a film of Hf0.5Zr0.5O2: 6% too high on 1 value (mark 10%). This met our marks.", "The tetragonal phase's energy over the monoclinic's at 0 K, against the heats of that change in hot HfO2 and ZrO2: 28% too high on 2 values (mark 30%); the change is 98% off. This missed our marks.", "Whether the dopants with which one lab found a high remanent polarisation (Y, La, Sr, Ba, Nd, Sm and Er) favour polar over monoclinic HfO2, at 6.25%, more than those with a low one (Al, Ga, In, Mg, Co and Ni): 42 of 42 pairs go the right way. This met our marks. The order within either group wasn't tested.", "Which way HfO2's phases move with more Y, Sr, Ba, Mg or Ce, against experiment: 5 of 6 go the right way. This met our marks. The wrong one is Mg's.", "Other dopants weren't checked, nor the effects of vacancies or strain.", "VASP's r²SCAN+rVV10 differs by 6% on 23 energies (of 36 meV per formula unit on average).", "In undoped crystals, on 33 energies (of 47 meV per formula unit on average), the differences from the RPA are 6% for r²SCAN+rVV10, 33% for r²SCAN, 13% for PBEsol, 35% for LDA and 50% for HSE06.", "A doped cell's stress-free phases are searched twice, the second time harder. So a lower form may remain.", "Another quasi-random arrangement of the dopants changed 84 energies between phases by 24% on average, and 28 meV per formula unit at most."], "doubts": ["Some of these results are doubtful; see the notes after them."], "energy_over_the_polar_phase_meV_per_formula_unit": {"monoclinic (P2₁/c)": {"r²SCAN+rVV10": -52.9, "r²SCAN": -59.0, "PBEsol": -64.2, "LDA": -59.8, "HSE06": -61.2, "methods_agree_on_the_sign": "yes"}, "antipolar orthorhombic (Pbca)": {"r²SCAN+rVV10": -3.7, "r²SCAN": 7.2, "PBEsol": -2.7, "LDA": -8.9, "HSE06": 12.9, "methods_agree_on_the_sign": "no"}, "tetragonal (P4₂/nmc)": {"r²SCAN+rVV10": -47.4, "r²SCAN": -47.7, "PBEsol": -45.7, "LDA": -51.5, "HSE06": -52.6, "methods_agree_on_the_sign": "yes"}, "non-polar orthorhombic (Pbcn)": {"r²SCAN+rVV10": 17.0, "r²SCAN": -15.2, "PBEsol": 17.0, "HSE06": -34.2, "methods_agree_on_the_sign": "no among these, but there is no value in LDA"}}, "lowest_of_these": {"r²SCAN+rVV10": "monoclinic", "r²SCAN": "monoclinic", "PBEsol": "monoclinic", "LDA": "monoclinic", "HSE06": "monoclinic"}, "r²SCAN+rVV10_over_the_polar_phase_in_two_other_quasi_random_arrangements_searched_once_meV_per_formula_unit": [{"monoclinic": -62.5, "antipolar": -14.0, "tetragonal": -30.2, "Pbcn": 23.6}, {"monoclinic": -41.8, "antipolar": 15.3, "tetragonal": -21.3}], "changes": {"from": "HfO2, stress-free", "the monoclinic (P2₁/c) phase's energy over the polar phase's, in meV per formula unit": {"r²SCAN+rVV10": -8.7, "r²SCAN": 2.7, "PBEsol": -3.4, "LDA": -10.2, "HSE06": 8.1, "methods_agree_on_the_sign": "no"}, "the antipolar orthorhombic (Pbca) phase's energy over the polar phase's, in meV per formula unit": {"r²SCAN+rVV10": 16.1, "r²SCAN": 23.2, "PBEsol": 14.0, "LDA": 9.7, "HSE06": 26.3, "methods_agree_on_the_sign": "yes"}, "the tetragonal (P4₂/nmc) phase's energy over the polar phase's, in meV per formula unit": {"r²SCAN+rVV10": -128.7, "r²SCAN": -130.4, "PBEsol": -121.0, "LDA": -119.8, "HSE06": -129.8, "methods_agree_on_the_sign": "yes"}, "the non-polar orthorhombic (Pbcn) phase's energy over the polar phase's, in meV per formula unit": {"r²SCAN+rVV10": -48.9, "r²SCAN": -35.6, "PBEsol": -45.6, "HSE06": -30.1, "methods_agree_on_the_sign": "yes among these, but there is no value in LDA"}, "the polar phase's gap, in eV": {"r²SCAN+rVV10": -0.63, "r²SCAN": -0.55, "PBEsol": -0.51, "LDA": -0.56, "HSE06": -0.63, "methods_agree_on_the_sign": "yes"}, "the polar phase's last filled and first empty levels, in eV": {"HSE06": [0.02, -0.62]}}, "phases": {"polar orthorhombic (Pca2₁)": {"search": "PET-MAD relaxed 315 starts, of which 183 kept this phase, and r²SCAN+rVV10 refined 8.", "r²SCAN+rVV10": {"a_b_c_A": [5.248, 4.973, 5.027], "volume_per_cation_site_A3": 32.8, "by_element": {"Al": {"coordination": 5.0, "bond_A": 1.887, "bader_charge_e": 2.59}, "Hf": {"coordination": 6.3, "bond_A": 2.113, "bader_charge_e": 2.72}, "O": {"coordination": 3.1, "bond_A": 2.078, "bader_charge_e": -1.4}}, "mean_anion_shifts_from_fluorite_A": {"tetragonal_along_a": 0.378, "polar_along_c": 0.199, "antipolar_along_c": 0.279}, "rms_shift_from_the_pure_phase_A": 0.23}, "r²SCAN": {"a_b_c_A": [5.278, 4.982, 5.046]}, "PBEsol": {"a_b_c_A": [5.243, 4.976, 5.026]}, "LDA": {"a_b_c_A": [5.182, 4.937, 4.98]}, "gap_eV": {"r²SCAN+rVV10": 4.35, "r²SCAN": 4.43, "PBEsol": 3.87, "LDA": 3.81, "HSE06": 5.51}, "lowest_sites_found": [{"what": "anion vacancy", "bonded_sites": ["Al", "Hf", "Hf", "Hf"], "nearest_dopant_A": 2.1, "nearest_vacancy_A": 6.0}, {"what": "anion vacancy", "bonded_sites": ["Al", "Al", "Hf", "Hf"], "nearest_dopant_A": 2.1, "nearest_vacancy_A": 6.0}]}, "monoclinic (P2₁/c)": {"search": "PET-MAD relaxed 171 starts, of which 167 kept this phase, and r²SCAN+rVV10 refined 16.", "r²SCAN+rVV10": {"a_b_c_A": [5.202, 5.023, 5.143], "angles_deg": [90.0, 90.0, 98.7], "volume_per_cation_site_A3": 33.21, "by_element": {"Al": {"coordination": 5.3, "bond_A": 1.923, "bader_charge_e": 2.59}, "Hf": {"coordination": 6.5, "bond_A": 2.113, "bader_charge_e": 2.71}, "O": {"coordination": 3.3, "bond_A": 2.086, "bader_charge_e": -1.39}}}, "r²SCAN": {"a_b_c_A": [5.235, 5.046, 5.146], "angles_deg": [90.0, 90.0, 98.9]}, "PBEsol": {"a_b_c_A": [5.214, 5.029, 5.142], "angles_deg": [90.0, 90.0, 99.0]}, "LDA": {"a_b_c_A": [5.159, 4.981, 5.103], "angles_deg": [90.0, 90.0, 98.9]}, "gap_eV": {"r²SCAN+rVV10": 4.44, "r²SCAN": 4.46, "PBEsol": 3.87, "LDA": 3.85, "HSE06": 5.55}, "last_filled_and_first_empty_levels'_shifts_from_the_polar_phase_eV": {"HSE06": [0.03, 0.07]}, "lowest_sites_found": [{"what": "anion vacancy", "bonded_sites": ["Al", "Hf", "Hf"], "nearest_dopant_A": 2.1, "nearest_vacancy_A": 2.9}, {"what": "anion vacancy", "bonded_sites": ["Al", "Al", "Hf", "Hf"], "nearest_dopant_A": 2.1, "nearest_vacancy_A": 2.9}]}, "antipolar orthorhombic (Pbca)": {"search": "PET-MAD relaxed 171 starts, of which 161 kept this phase, and r²SCAN+rVV10 refined 18.", "r²SCAN+rVV10": {"a_b_c_A": [5.161, 4.96, 5.018], "volume_per_cation_site_A3": 32.11, "by_element": {"Al": {"coordination": 5.3, "bond_A": 1.935, "bader_charge_e": 2.59}, "Hf": {"coordination": 6.6, "bond_A": 2.121, "bader_charge_e": 2.72}, "O": {"coordination": 3.3, "bond_A": 2.093, "bader_charge_e": -1.4}}}, "r²SCAN": {"a_b_c_A": [5.17, 4.976, 5.033]}, "PBEsol": {"a_b_c_A": [5.162, 4.961, 5.017]}, "LDA": {"a_b_c_A": [5.119, 4.918, 4.972]}, "gap_eV": {"r²SCAN+rVV10": 4.4, "r²SCAN": 4.46, "PBEsol": 3.9, "LDA": 3.86, "HSE06": 5.52}, "last_filled_and_first_empty_levels'_shifts_from_the_polar_phase_eV": {"HSE06": [0.05, 0.06]}, "lowest_sites_found": [{"what": "anion vacancy", "bonded_sites": ["Al", "Hf", "Hf"], "nearest_dopant_A": 2.1, "nearest_vacancy_A": 2.8}, {"what": "anion vacancy", "bonded_sites": ["Al", "Al", "Hf", "Hf"], "nearest_dopant_A": 2.2, "nearest_vacancy_A": 2.8}]}, "tetragonal (P4₂/nmc)": {"search": "PET-MAD relaxed 227 starts, of which 207 kept this phase, and r²SCAN+rVV10 refined 12.", "r²SCAN+rVV10": {"a_b_c_A": [5.174, 5.052, 5.022], "volume_per_cation_site_A3": 32.81, "by_element": {"Al": {"coordination": 4.4, "bond_A": 1.823, "bader_charge_e": 2.58}, "Hf": {"coordination": 6.5, "bond_A": 2.124, "bader_charge_e": 2.73}, "O": {"coordination": 3.1, "bond_A": 2.076, "bader_charge_e": -1.4}}, "rms_shift_from_the_pure_phase_A": 0.38, "share_of_Hf_and_Zr_with_eight_bonds_of_those_that_vacancies_allow": 0.43}, "r²SCAN": {"a_b_c_A": [5.215, 5.069, 5.021]}, "PBEsol": {"a_b_c_A": [5.166, 5.051, 5.025]}, "LDA": {"a_b_c_A": [5.108, 5.009, 4.986]}, "gap_eV": {"r²SCAN+rVV10": 4.69, "r²SCAN": 4.77, "PBEsol": 4.13, "LDA": 4.09, "HSE06": 5.89}, "last_filled_and_first_empty_levels'_shifts_from_the_polar_phase_eV": {"HSE06": [0.06, 0.44]}, "lowest_sites_found": [{"what": "anion vacancy", "bonded_sites": ["Al", "Hf", "Hf", "Hf"], "nearest_dopant_A": 2.1, "nearest_vacancy_A": 5.6}, {"what": "anion vacancy", "bonded_sites": ["Al", "Al", "Hf", "Hf"], "nearest_dopant_A": 2.1, "nearest_vacancy_A": 5.6}]}, "non-polar orthorhombic (Pbcn)": {"search": "PET-MAD relaxed 219 starts, of which 201 kept this phase, and r²SCAN+rVV10 refined 12.", "r²SCAN+rVV10": {"a_b_c_A": [5.611, 4.878, 5.158], "volume_per_cation_site_A3": 35.29, "by_element": {"Al": {"coordination": 5.0, "bond_A": 1.871, "bader_charge_e": 2.59}, "Hf": {"coordination": 5.7, "bond_A": 2.075, "bader_charge_e": 2.73}, "O": {"coordination": 2.8, "bond_A": 2.043, "bader_charge_e": -1.4}}}, "r²SCAN": {"a_b_c_A": [5.652, 4.875, 5.181]}, "PBEsol": {"a_b_c_A": [5.617, 4.882, 5.157]}, "gap_eV": {"r²SCAN+rVV10": 4.41, "r²SCAN": 4.53, "PBEsol": 4.04, "HSE06": 5.59}, "last_filled_and_first_empty_levels'_shifts_from_the_polar_phase_eV": {"HSE06": [-0.26, -0.18]}, "lowest_sites_found": [{"what": "anion vacancy", "bonded_sites": ["Al", "Al", "Hf"], "nearest_dopant_A": 2.0, "nearest_vacancy_A": 2.6}, {"what": "anion vacancy", "bonded_sites": ["Al", "Hf", "Hf"], "nearest_dopant_A": 2.2, "nearest_vacancy_A": 2.6}]}}, "r²SCAN+rVV10_structure_of_the_polar_phase": {"cell_A": [[10.495, 0.0, 0.0], [0.0, 9.946, 0.0], [0.0, 0.0, 10.054]], "fractional_positions": {"Al": "0.0179 0.9832 0.0295; 0.2107 0.5026 0.2662; 0.5623 0.4794 0.4963; 0.4777 0.7669 0.7677", "Hf": "0.0203 0.0076 0.4953; 0.9824 0.2360 0.2369; 0.9701 0.2441 0.7401; 0.0157 0.5083 0.0044; 0.0114 0.5005 0.4999; 0.9820 0.7383 0.2499; 0.9877 0.7514 0.7574; 0.2376 0.0192 0.2441; 0.2523 0.9877 0.7501; 0.2764 0.2676 0.0244; 0.2671 0.2503 0.5027; 0.2296 0.5022 0.7569; 0.2595 0.7492 0.9988; 0.2574 0.7431 0.4803; 0.5066 0.0142 0.0084; 0.5130 0.9972 0.4999; 0.4912 0.2652 0.2658; 0.4807 0.2459 0.7482; 0.5231 0.5223 0.9777; 0.4781 0.7288 0.2444; 0.7301 0.0029 0.2411; 0.7254 0.0046 0.7515; 0.7643 0.2393 0.9939; 0.7666 0.2263 0.4892; 0.7305 0.5081 0.2396; 0.7372 0.5142 0.7413; 0.7667 0.7488 0.9940; 0.7682 0.7444 0.5044", "O": "0.1331 0.1383 0.0999; 0.1153 0.1469 0.3709; 0.1376 0.1428 0.6473; 0.0741 0.4051 0.1775; 0.1796 0.4084 0.4250; 0.0663 0.4062 0.6760; 0.1743 0.4022 0.9233; 0.1417 0.6389 0.1284; 0.0985 0.6368 0.3757; 0.1575 0.6311 0.6194; 0.1163 0.6461 0.8777; 0.0689 0.9062 0.1813; 0.1834 0.9110 0.4151; 0.0838 0.8976 0.6631; 0.1609 0.9272 0.9230; 0.3917 0.1289 0.1352; 0.3635 0.1144 0.3803; 0.3881 0.1008 0.6306; 0.3398 0.1264 0.8803; 0.3187 0.3678 0.1937; 0.4384 0.3587 0.4396; 0.3210 0.3505 0.6723; 0.4274 0.3577 0.9198; 0.3965 0.6313 0.0839; 0.3303 0.6188 0.3389; 0.3762 0.6203 0.8282; 0.3193 0.8610 0.1575; 0.4279 0.8379 0.4150; 0.3345 0.8230 0.6607; 0.4104 0.8692 0.9000; 0.6394 0.1434 0.1229; 0.6123 0.1331 0.3736; 0.6352 0.1379 0.6235; 0.6012 0.1445 0.8757; 0.5704 0.4086 0.1537; 0.6798 0.3852 0.4039; 0.5718 0.4041 0.6668; 0.6861 0.4115 0.9131; 0.6393 0.6454 0.1128; 0.5891 0.6094 0.3600; 0.6432 0.6175 0.5947; 0.6144 0.6633 0.8515; 0.5631 0.9045 0.1727; 0.6788 0.8995 0.4211; 0.5704 0.8900 0.6738; 0.6743 0.9152 0.9321; 0.8914 0.0941 0.1062; 0.8658 0.0989 0.3615; 0.8852 0.1003 0.6136; 0.8548 0.1177 0.8574; 0.8216 0.3381 0.1681; 0.9309 0.3347 0.4190; 0.8214 0.3459 0.6598; 0.9373 0.3384 0.9225; 0.8855 0.6029 0.1251; 0.8513 0.6052 0.3765; 0.8972 0.6139 0.6282; 0.8664 0.6098 0.8752; 0.8159 0.8357 0.1778; 0.9344 0.8418 0.4286; 0.8207 0.8416 0.6830; 0.9316 0.8534 0.9341"}}, "notes_on_the_results": {"doubts": ["Of two searches for the stress-free polar phase, before any neutral vacancy was added, the less distorted cell was kept, which lay 17% of the way to another phase or variant. The other, at 26%, was 27 meV per formula unit lower in r²SCAN+rVV10.", "The cell that is listed as tetragonal is so only on average. It has distorted with the cell's own period, and only 43% of the Hf and Zr that could have eight bonds keep them. An undistorted tetragonal phase would lie higher.", "In LDA, the Pbcn phase relaxed to a structure nearer to the tetragonal phase. It ended 0.38 Å rms from the pure tetragonal phase, with 4 atoms over 0.7 Å from its sites, and 25% of the way to the polar phase."]}, "run_times": ["one phase's search with PET-MAD, and its r²SCAN+rVV10 relaxations in our DFT code, 15 runs (94 atoms): 1,165 to 2,860 s each on 4 vCPUs (AMD EPYC).", "one phase's search with PET-MAD, and its r²SCAN+rVV10 relaxations in our DFT code, 5 runs (94 atoms): 2,446 to 3,570 s each on 8 vCPUs (AMD EPYC).", "tighter r²SCAN+rVV10 relaxations of the phases in our DFT code, 14 runs (94 atoms): 77 to 259 s each on 8 vCPUs (AMD EPYC, Intel Xeon).", "r²SCAN+rVV10 single points in our DFT code, with a search for lower electronic states and Bader charges (94 atoms): 883 s on 16 vCPUs (AMD EPYC).", "the phases, bands and saddle relaxed again in r²SCAN, in our DFT code, with steps from PET-MAD (94 atoms): 812 s on 8 vCPUs (AMD EPYC).", "tighter r²SCAN relaxations of the phases in our DFT code (94 atoms): 273 s on 8 vCPUs (AMD EPYC).", "r²SCAN single points in our DFT code, with a search for lower electronic states (94 atoms): 593 s on 16 vCPUs (Intel Xeon).", "the phases, bands and saddle relaxed again in PBEsol, in our DFT code, with steps from PET-MAD (94 atoms): 524 s on 8 vCPUs (AMD EPYC).", "tighter PBEsol relaxations of the phases in our DFT code (94 atoms): 197 s on 8 vCPUs (AMD EPYC).", "PBEsol single points in our DFT code, with a search for lower electronic states (94 atoms): 82 s on 16 vCPUs (AMD EPYC).", "the phases, bands and saddle relaxed again in LDA, in our DFT code, with steps from PET-MAD (94 atoms): 598 s on 8 vCPUs (AMD EPYC).", "tighter LDA relaxations of the phases in our DFT code (94 atoms): 141 s on 8 vCPUs (AMD EPYC).", "LDA single points in our DFT code, with a search for lower electronic states (94 atoms): 73 s on 16 vCPUs (AMD EPYC).", "HSE06 single points in our DFT code, with a search for lower electronic states (94 atoms): 62 s on one H200.", "r²SCAN+rVV10 single points in our DFT code, with a search for lower electronic states, 2 runs (94 atoms): 154 to 215 s each on 8 vCPUs (AMD EPYC)."]}